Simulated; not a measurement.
{"formula": "Sc2Au3Ga5", "space_group": "Cmc2_1", "property": "Mössbauer parameters", "of": {"nucleus": "197Au"}, "method": {"name": "r²SCAN", "program": "dft", "known_error": "Those of linear gold(I) were 11 to 38% too small, and those of square-planar gold(III) up to 1.9 mm/s off, most of all where the measured one is near zero."}, "notes": ["Spin–orbit coupling is left out, which can move the gradients at and beside Au. In our tests it moved some heavy elements' by next to nothing, and Bi's in Bi₂Se₃ by over half.", "Where the asymmetry is near 1, the signs and Vzz's axis say little.", "The line was fitted to shifts from −1.47 to +2.45 mm/s, so one outside that range may be further off."], "values": {"sites": {"Au1": {"isomer_shift_mm_per_s": null, "quadrupole_splitting_mm_per_s": 1.11, "Vzz_1e21_V_per_m2": 9.11, "asymmetry": 1.0}, "Au2": {"isomer_shift_mm_per_s": null, "quadrupole_splitting_mm_per_s": 0.58, "Vzz_1e21_V_per_m2": 5.02, "asymmetry": 0.72, "Vzz_axis": "at 54° to its shortest bond (to Ga)"}, "Au3": {"isomer_shift_mm_per_s": null, "quadrupole_splitting_mm_per_s": -0.55, "Vzz_1e21_V_per_m2": -5.12, "asymmetry": 0.31, "Vzz_axis": "along a"}}}, "structure": {"cell": {"a": 4.216, "b": 24.505, "c": 6.914}, "sites": [["Sc", "4a", 0, 0.0184, 0], ["Sc", "4a", 0, 0.3257, 0.0162], ["Au", "4a", 0, 0.1066, 0.7406], ["Au", "4a", 0, 0.2774, 0.5317], ["Au", "4a", 0, 0.4498, 0.779], ["Ga", "4a", 0, 0.1038, 0.359], ["Ga", "4a", 0, 0.2059, 0.2419], ["Ga", "4a", 0, 0.2075, 0.819], ["Ga", "4a", 0, 0.3836, 0.4837], ["Ga", "4a", 0, 0.4509, 0.1619]], "relaxed_in": "r²SCAN", "starting_structure": "a calculated one from the Alexandria database"}, "ground_state": {"method": "r²SCAN", "program": "dft", "energy_above_hull_meV_per_atom": 4, "magnetic_order": "none"}, "notes_on_the_results": {"notes": ["The parameters are for atoms at rest. Velocities are for the γ ray of 77.3 keV. The splitting has the sign of eQVzz, for the ground level's tabulated quadrupole moment Q of +547 mb (Stone, IAEA, INDC(NDS)-0833, 2021). A site's number counts its element's sites in the structure's order.", "At Au1 the isomer shift comes out as +4.45 mm/s.", "At Au1 the asymmetry is so near 1 that the quadrupole splitting and Vzz have no sign.", "At Au2 the isomer shift comes out as +3.79 mm/s.", "At Au3 the isomer shift comes out as +4.21 mm/s.", "By Löwdin's projections in the DFT code, Au1's d orbitals hold 9.50 electrons, and dxy + dx²−y² − (dxz + dyz)/2 − dz² is 0.00, with z along the axis of Vzz; Au2's d orbitals hold 9.49 electrons, and dxy + dx²−y² − (dxz + dyz)/2 − dz² is −0.01, with z along the axis of Vzz; Au3's d orbitals hold 9.50 electrons, and dxy + dx²−y² − (dxz + dyz)/2 − dz² is 0.00, with z along the axis of Vzz. These counts move charge from anions to cations, so they compare only between sites with like neighbours, and to about 0.03 electron. A positive imbalance makes Vzz more positive, but uneven p orbitals, which aren't counted, often outweigh it.", "The isomer shift is against a source in Pt, from the density at the nucleus by a straight line that is fitted to the measured shifts of 12 sites. It misses those by nearly a fifth of their range, so the shift isn't given as a value."]}, "run_times": {"this_property": ["r²SCAN single point with electric field gradients (20 atoms, 560 k-points): 1.8 min on 16 vCPUs (Intel Xeon).", "r²SCAN single point with electric field gradients on a coarser k-mesh as a check (20 atoms, 288 k-points): 4.3 min on 4 vCPUs (Intel Xeon).", "r²SCAN single point (20 atoms, 288 k-points): 70 s on 16 vCPUs (Intel Xeon).", "Together these used 65 vCPU-minutes."]}}